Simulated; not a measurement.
{"formula": "CuCrTeO6", "space_group": "P4_2nm", "property": "magnetic ground state among collinear orders", "method": {"name": "r²SCAN", "program": "dft", "known_error": "On oxides and halides that come out as metals without a U in our tests, it told rightly whether a magnet has a net moment or is an antiferromagnet in 25 of 44, and gave moments to 32 of 38 that have no magnetic order. Its competing phases and elements may have used one too. Put on one zero, their energies agreed within 0.13 meV per atom in nine of ten, but about one magnetic run in fifty ended in another state."}, "notes": ["The moments are spins alone, and a site's is that within a sphere whose radius is about 0.4 of its atom's shortest bond.", "A label such as O1 counts that element's sites, in the structure's order.", "The values with spin–orbit coupling rest on a further run, with no atom moved and the spins started along c. All the others leave it out.", "The polarisation is averaged over about 0.1 eV.", "r²SCAN binds monovalent Cu in oxides too weakly against divalent Cu and the metal, by about 0.1 eV for each Cu atom in our test against measurement. So it makes Cu₂O unstable against CuO and Cu, though the real one is stable.", "Without a U, r²SCAN can turn an insulating oxide or halide with moments into a metal.", "r²SCAN can give a metal moments that are too large, or that the real one lacks, and can choose the wrong order."], "caution": "Some of these results are doubtful; see the notes after them.", "structure": {"cell": {"a": 4.536, "c": 9.013}, "sites": [["Cu", "2a", 0, 0, 0], ["Cr", "2a", 0, 0, 0.3315], ["Te", "2a", 0, 0, 0.6659], ["O", "4c", 0.191, 0.191, 0.5003], ["O", "4c", 0.1978, 0.1978, 0.827], ["O", "4c", 0.199, 0.199, 0.1691]], "relaxed_in": "r²SCAN", "starting_structure": "a calculated one from the Alexandria database"}, "values": {"magnetic_order": "ferrimagnetic", "kind_of_order_is_decided_in_this_method": true, "net_moment_μB_per_formula_unit": 1.0, "magnetisation_T": 0.13, "site_moments_μB": {"Cu": -0.94, "Cr": 2.14, "O1": -0.1, "O2": -0.13, "O3": -0.1}, "spin_polarisation_at_fermi_level_percent": 100, "whole_band_gap_of_the_insulating_spin_eV": 2.78, "with_spin_orbit": {"sizes_of_spin_moments_μB": {"Cu": 0.94, "Cr": 2.14}, "net_spin_moment_μB_per_formula_unit": 1.0}, "without_it_on_the_same_k_points": {"sizes_of_spin_moments_μB": {"Cu": 0.95, "Cr": 2.14}, "net_spin_moment_μB_per_formula_unit": 1.0}, "list_of_orders": [{"order": "the ground state's order (spins opposed in all of the Cr–Cu pairs at 2.96 Å, all at 3.57 Å and none of the Cu–Cu pairs at 4.57 Å)", "energy_meV_per_magnetic_atom": -89}, {"order": "spins opposed in all of the Cr–Cu pairs at 2.96 Å, half at 3.57 Å and all of the Cu–Cu pairs at 4.57 Å", "energy_meV_per_magnetic_atom": -58}, {"order": "spins opposed in all of the Cr–Cu pairs at 2.96 Å, half at 3.57 Å and half of the Cu–Cu pairs at 4.57 Å", "energy_meV_per_magnetic_atom": -52}, {"order": "parallel spins", "energy_meV_per_magnetic_atom": 0}]}, "ground_state": {"method": "r²SCAN", "program": "dft", "energy_above_hull_meV_per_atom": 17}, "notes_on_the_results": {"notes": ["By their coarse meshes of k-points, the list's energies can be several meV off.", "Spins are opposed in all of the Cr–Cu pairs at 2.99 Å and in all at 3.55 Å.", "This is the lowest state found from 15 collinear starts. The list's distances and energies, per Cu or Cr atom, are from rougher runs with fewer k-points, on the structure relaxed from parallel spins. With the two compared states relaxed and with the full k-points, this state lies 91 meV per Cu or Cr atom below parallel spins. The list leaves out further states, from −50 up.", "It is a half-metal, with its gap in the minority spin."]}}